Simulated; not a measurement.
{"formula": "Sc4Al3", "space_group": "P6/mmm", "property": "magnetic moments under pressure", "method": {"name": "r²SCAN, from cells of slightly less and more volume with the shape and atoms relaxed, at 0 K", "program": "dft", "known_error": "In our tests of r²SCAN on three strongly magnetic metals, the net moment's fall with pressure was within 12% of the measured one in two of them, but three times too small in YFe₂, and in 29 crystals whose d ln m/d ln V was 1 or more, another meta-GGA found no magnetic order in half, and typically differed by a factor of two in the rest."}, "caution": "The crystal's structure or ground state is in some doubt; see the notes after the results.", "values": {"log_moment_slope_with_log_volume": 2.51, "hydrostatic_bulk_modulus_GPa": 74.6}, "structure": {"cell": {"a": 5.47, "c": 5.462}, "sites": [["Sc", "2c", "1/3", "2/3", 0], ["Sc", "2e", 0, 0, 0.2572], ["Al", "3g", 0.5, 0, 0.5]], "relaxed_in": "r²SCAN", "starting_structure": "a calculated one from the Alexandria database"}, "ground_state": {"method": "r²SCAN", "program": "dft", "energy_above_hull_meV_per_atom": 92, "magnetic_order": "ferromagnetic", "kind_of_order_is_decided_in_this_method": false}, "notes_on_the_results": {"notes": ["With 2% less and more volume (steps of 0.02 in ln V), and the shape and atoms relaxed, in the same magnetic order, the pressure changes by +1.55 and −1.43 GPa, which is a bulk modulus of 74.6 GPa. Each 1% of volume changes a by 0.25% and c by 0.50%.", "The integral of the spin density's size, which is 0.10 μB per atom, changes by −5.92% when squeezed and by +4.12% when stretched, so d ln m/d ln V is 2.51. The net moment changes by −0.042 and +0.029 μB per formula unit.", "The remaining notes are on the crystal's structure and ground state.", "The magnetic order is undecided, since the lowest states are too close to rank with confidence. DFT often gives a metal weak moments that the real one lacks, so this one's may not be real."]}, "run_times": {"this_property": ["r²SCAN relaxation in a fixed cell, 5 runs (7 atoms, 9×9×9 k-mesh, spin-polarised): from 11 s to 24 s (both of those: 3 steps) on 16 vCPUs (Intel Xeon), summing to 72 s."]}}